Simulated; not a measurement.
{"series": "Binding of NO₃⁻, to give Co(II) with n × nitrate, at a net charge of +2 − n", "what_changes": "the number of ligands, n", "about": "These values are gathered from the members' own records, and the series may have further members that aren't given here. A pair of members is compared in the methods that have both. The methods disagree on it if two put it in opposite orders, each by more than any stated margin, and it's otherwise too close to tell if one is within that margin. Signs are counted likewise. A percentage is null where the mean size is within the margin. Agreement between methods doesn't show that they're right.", "quantities": [{"quantity": "log₁₀ K of binding, with 12 outer waters", "methods_and_checks": ["Single points in def2-TZVPD and SMD water, with any CCSD(T) in a local approximation (DLPNO) and near its basis limit, on B3LYP-D4's structures and vibrations of the lowest forms that a learned potential proposed, at 25 °C. Any CCSD(T) has ωB97M-V's outer waters. All methods share their arrangements, which scatter by about 6 kJ/mol a solute, so small differences between members may be chance. Against 553 binding constants that were measured, or follow from measured constants, ωB97M-V's values with 12 outer waters were 2.5 powers of ten off on average (50% of their mean size), with a mean error of +1.8. The other methods' average misses were: PBE0-D3(BJ) 3.3, r²SCAN-D4 2.9, CCSD(T) 2.5 (on 131). Between like-charged cases that differ only in the ion or the ligand, the 2741 changes were off by 67% of their measured mean size, and 92% of the 1754 of a power of ten or more had the right sign. Within one oxidation state, the 2708 changes were off by 67% of their measured mean size, and 92% of the 1736 of a power of ten or more had the right sign. The check of ωB97M-V, whose marks were 2 powers of ten, 50% and 85%, was missed."], "members": [{"member": "n = 1", "note": "[Co(H₂O)₆]²⁺ + NO₃⁻ ⇌ [Co(NO₃)(H₂O)₅]⁺ + H₂O.", "ωB97M-V": 0.6, "PBE0-D3(BJ)": 1.4, "r²SCAN-D4": 1.3}, {"member": "n = 2", "note": "[Co(NO₃)(H₂O)₅]⁺ + NO₃⁻ ⇌ [Co(NO₃)₂(H₂O)₃] + 2 H₂O.", "ωB97M-V": 0.7, "PBE0-D3(BJ)": 2.0, "r²SCAN-D4": 2.3}, {"member": "n = 3", "note": "[Co(NO₃)₂(H₂O)₃] + NO₃⁻ ⇌ [Co(NO₃)₃(H₂O)₃]⁻.", "ωB97M-V": 0.2, "PBE0-D3(BJ)": -0.5, "r²SCAN-D4": -0.2}], "agreement": {"margin": 0.5, "all methods": {"on_each_member's_sign": {"agree": 2, "disagree": 0, "too_close_to_tell": 1}, "on_each_pair's_order": {"agree": 0, "disagree": 0, "too_close_to_tell": 3}}, "PBE0-D3(BJ) against ωB97M-V": {"on_each_member's_sign": {"agree": 2, "disagree": 0, "too_close_to_tell": 1}, "on_each_pair's_order": {"agree": 0, "disagree": 0, "too_close_to_tell": 3}, "mean_difference": 0.467, "mean_absolute_difference_as_percent_of_the_mean_size": null, "mean_absolute_difference_in_changes_between_members_as_percent_of_their_mean_size": null}, "r²SCAN-D4 against ωB97M-V": {"on_each_member's_sign": {"agree": 2, "disagree": 0, "too_close_to_tell": 1}, "on_each_pair's_order": {"agree": 0, "disagree": 0, "too_close_to_tell": 3}, "mean_difference": 0.633, "mean_absolute_difference_as_percent_of_the_mean_size": null, "mean_absolute_difference_in_changes_between_members_as_percent_of_their_mean_size": null}}}, {"quantity": "log₁₀ K of binding, with no outer waters", "methods_and_checks": ["Single points in def2-TZVPD and SMD water, with any CCSD(T) in a local approximation (DLPNO) and near its basis limit, on B3LYP-D4's structures and vibrations of the lowest forms that a learned potential proposed, at 25 °C. Each species' form was chosen by ωB97M-V, allowing for outer waters, and so needn't be its lowest without them, or in another method. Against 553 binding constants that were measured, or follow from measured constants, ωB97M-V's values with no outer waters were 9.3 powers of ten off on average (185% of their mean size), with a mean error of +9.3. The other methods' average misses were: PBE0-D3(BJ) 10.0, r²SCAN-D4 10.1, LC-ωPBE-D3(BJ) 10.4, CCSD(T) 9.1 (on 188). Between like-charged cases that differ only in the ion or the ligand, the 2741 changes were off by 121% of their measured mean size, and 93% of the 1754 of a power of ten or more had the right sign. Within one oxidation state, the 2708 changes were off by 120% of their measured mean size, and 93% of the 1736 of a power of ten or more had the right sign. The check of ωB97M-V, whose marks were 2 powers of ten, 50% and 85%, was missed."], "members": [{"member": "n = 1", "note": "[Co(H₂O)₆]²⁺ + NO₃⁻ ⇌ [Co(NO₃)(H₂O)₅]⁺ + H₂O.", "ωB97M-V": 1.9, "PBE0-D3(BJ)": 1.9, "r²SCAN-D4": 2.8, "LC-ωPBE-D3(BJ)": 1.5}, {"member": "n = 2", "note": "[Co(NO₃)(H₂O)₅]⁺ + NO₃⁻ ⇌ [Co(NO₃)₂(H₂O)₃] + 2 H₂O.", "ωB97M-V": 1.0, "PBE0-D3(BJ)": 0.0, "r²SCAN-D4": 1.9, "LC-ωPBE-D3(BJ)": 0.6}, {"member": "n = 3", "note": "[Co(NO₃)₂(H₂O)₃] + NO₃⁻ ⇌ [Co(NO₃)₃(H₂O)₃]⁻.", "ωB97M-V": -0.6, "PBE0-D3(BJ)": -0.1, "r²SCAN-D4": -0.2, "LC-ωPBE-D3(BJ)": -1.3}], "agreement": {"margin": 0.5, "all methods": {"on_each_member's_sign": {"agree": 1, "disagree": 0, "too_close_to_tell": 2}, "on_each_pair's_order": {"agree": 2, "disagree": 0, "too_close_to_tell": 1}}, "PBE0-D3(BJ) against ωB97M-V": {"on_each_member's_sign": {"agree": 1, "disagree": 0, "too_close_to_tell": 2}, "on_each_pair's_order": {"agree": 2, "disagree": 0, "too_close_to_tell": 1}, "mean_difference": -0.167, "mean_absolute_difference_as_percent_of_the_mean_size": 42.9, "mean_absolute_difference_in_changes_between_members_as_percent_of_their_mean_size": 60.0}, "r²SCAN-D4 against ωB97M-V": {"on_each_member's_sign": {"agree": 2, "disagree": 0, "too_close_to_tell": 1}, "on_each_pair's_order": {"agree": 3, "disagree": 0}, "mean_difference": 0.733, "mean_absolute_difference_as_percent_of_the_mean_size": 62.9, "mean_absolute_difference_in_changes_between_members_as_percent_of_their_mean_size": 20.0}, "LC-ωPBE-D3(BJ) against ωB97M-V": {"on_each_member's_sign": {"agree": 3, "disagree": 0}, "on_each_pair's_order": {"agree": 3, "disagree": 0}, "mean_difference": -0.5, "mean_absolute_difference_as_percent_of_the_mean_size": 42.9, "mean_absolute_difference_in_changes_between_members_as_percent_of_their_mean_size": 12.0}}}, {"quantity": "the product's shortest bond from the centre to that ligand, in Å", "methods_and_checks": ["B3LYP-D4 in C-PCM water, with no outer waters. Each species' form was chosen by ωB97M-V, allowing for outer waters, and so needn't be its lowest without them, or in another method."], "members": [{"member": "n = 1", "note": "In [Co(NO₃)(H₂O)₅]⁺.", "B3LYP-D4": 2.13}, {"member": "n = 2", "note": "In [Co(NO₃)₂(H₂O)₃].", "B3LYP-D4": 2.212}, {"member": "n = 3", "note": "In [Co(NO₃)₃(H₂O)₃]⁻.", "B3LYP-D4": 2.123}]}]}